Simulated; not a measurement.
{"formula": "TaVO5", "space_group": "P2_1/c", "property": "point defect", "of": {"defect": "V on Ta's site", "site": ["Ta", "4e", 0.0587, 0.2472, 0.3578]}, "method": {"name": "HSE06 supercell at one k-point, with the atoms held where r²SCAN left them after a search in PBEsol, and corrected for its size", "program": "VASP 6.6.1, with our DFT code for the band gap and the permittivities, and pydefect 0.10.1 for the correction", "known_error": "This sort of defect wasn't checked systematically, but donors' levels deeper than 0.1 eV were 0.3 eV from measured ones on average, and anion vacancies' 0.5 eV."}, "notes": ["Where V has a partly filled d or f shell, its levels are less sure, since its structures and spins come from semilocal functionals, and a hybrid too can misplace such a shell.", "An electron that might trap itself beside it wasn't sought. Only the nearest neighbours are listed, so longer bonds may be left out.", "In such a compound of Ta and V, HSE06's gap may be too wide as well as too narrow, and the levels' depths err with it.", "The remaining notes are on the crystal's structure and ground state.", "In our tests on thirteen oxides of pentavalent V, the gap in r²SCAN was from 13% narrower than the measured one to 30% wider, and more often wider."], "caution": "Some of these results are doubtful; see the notes after them.", "values": {"host_band_gap_eV": 3.6, "stable_charges": null, "transition_levels": [{"charges": "+3/0", "above_valence_band_eV": null, "below_conduction_band_eV": null}, {"charges": "0/-1", "above_valence_band_eV": 2.08, "below_conduction_band_eV": 1.53}, {"charges": "-1/-2", "above_valence_band_eV": 2.85, "below_conduction_band_eV": 0.75}]}, "structure": {"cell": {"a": 13.778, "b": 5.53, "c": 13.901, "beta": 120.34}, "sites": [["Ta", "4e", 0.0587, 0.2472, 0.3578], ["Ta", "4e", 0.4413, 0.7486, 0.7991], ["V", "4e", 0.1544, 0.7406, 0.562], ["V", "4e", 0.3457, 0.2424, 0.9076], ["O", "4e", 0.0054, 0.5197, 0.2604], ["O", "4e", 0.0768, 0.7452, 0.1268], ["O", "4e", 0.1194, 0.5251, 0.9724], ["O", "4e", 0.128, 0.0237, 0.9925], ["O", "4e", 0.2045, 0.248, 0.3654], ["O", "4e", 0.2953, 0.7425, 0.1611], ["O", "4e", 0.3749, 0.522, 0.3669], ["O", "4e", 0.378, 0.0234, 0.3509], ["O", "4e", 0.423, 0.2371, 0.5499], ["O", "4e", 0.4971, 0.0192, 0.757]], "relaxed_in": "r²SCAN", "starting_structure": "a calculated one from the Materials Project"}, "ground_state": {"method": "r²SCAN", "program": "our DFT code", "energy_above_hull_meV_per_atom": 0, "magnetic_order": "none"}, "notes_on_the_results": {"notes": ["Charges from +4 to −4 were calculated, in a supercell of 112 atoms whose images lie 11.1 Å apart. There, at one mean-value k-point, away from Γ, VASP relaxed 44 defect structures with PBEsol, and then, with r²SCAN, the best at each charge that the defect held. A relaxation stops, often at its first step in the second functional, once it is predicted to gain under 4 meV more in the first or 8 meV in the second, and that gain is counted. One that runs out of steps may have up to 50 meV left. The size correction (after Kumagai and Oba) uses a static permittivity of 25 to 44 by axis. Of two sites it is on the one that is lowest at a charge of 0, by 0.00 eV in PBEsol. Its other charges were started only there, and on another site its levels may differ.", "VASP then ran HSE06 on ten of the defect's structures and on the perfect cell, with the atoms held. Those are the states that were stable in r²SCAN or might become so, with any other spin that lay lowest in PBEsol but that neither of the two could hold, and the hybrid hasn't tested any other charge. The valence-band top is the perfect cell's highest level, moved by r²SCAN's step from its k-point to the true top, and the gap of 3.6 eV is HSE06's by our DFT code. These values leave out spin–orbit coupling, which hardly changes the ground state's gap.", "The study in r²SCAN has these doubts. At a charge of −3, but for the move of the conduction-band bottom to HSE06's, electrons are bound hardly more deeply than in the perfect crystal, if at all, and may lie on the host. So that charge isn't counted. The closed shell at a charge of +2 came out unstable beside a stable open one, from whose structure it wasn't started. So a lower form or spin of it may have been missed, and its energy and levels aren't settled. Whether a charge more negative than −2 is stable isn't known, since that turns on an energy that this method can't give. The hybrid ran only on its structures, so a level beside a charge of +2 and −3 isn't settled here either.", "As the Fermi level rises through the gap, the defect's charge seems to go from +3 to 0, then −1, then −2. (+3/0) isn't settled, and came out 1.19 eV above the valence-band top and 2.41 eV below the conduction-band bottom. It takes more than one electron at once (negative U), and there the charge +2 lies 0.49 eV higher and +1 lies 0.55 eV higher. (0/−1) lies 2.08 eV above the valence-band top and 1.53 eV below the conduction-band bottom. (−1/−2) lies 2.85 eV above the valence-band top and 0.75 eV below the conduction-band bottom.", "Counting from the valence-band top, the study from r²SCAN's energies, in the same gap, has (+3/0) at 1.05 eV; (0/−1) at 2.60 eV; (−1/−2) at 3.01 eV; (−2/−3) at 3.47 eV. Not all of that study's levels are settled.", "At a charge of 0, it has 6 O at 1.73 to 2.07 Å, where Ta had 6 O at 1.90 to 2.05 Å. At a charge of −1, with one unpaired electron and 81% of the atoms' spin on one V, it has 6 O at 1.74 to 2.05 Å, where Ta had 6 O at 1.90 to 2.05 Å. At a charge of −2, with two unpaired electrons and 74% of the atoms' spin on one V, it has 6 O at 1.88 to 2.00 Å, where Ta had 6 O at 1.90 to 2.05 Å. At a charge of +3, with one unpaired electron and 89% of the atoms' spin on two O, it has 5 O at 1.72 to 2.01 Å, where Ta had 6 O at 1.90 to 2.05 Å (of which 1 O is now 2.20 Å away), and lies 0.6 Å off the site, and one O atom has moved 1.3 Å off its site, and two O have formed a bond of 1.32 Å.", "In HSE06 some of the charge is in a band at a charge of −3 and −4, so those are left out.", "At a charge of +2, HSE06 leaves a force of 1.5 eV/Å, net of any in the perfect cell, on an atom of a localised state that misses being stable by 0.49 eV, so that state might gain up to some tenths of an eV by relaxing."]}, "run_times": {"this_property": ["Our DFT code, HSE06 single point (56 atoms, 8 k-points): 3.6 min on 32 vCPUs (AMD EPYC).", "Our DFT code, r²SCAN single point with band energies (56 atoms, 30 k-points, bands at 4 k-points): 22 s on 16 vCPUs (AMD EPYC).", "Our DFT code, r²SCAN DFPT Γ-point phonons, permittivity and Born charges with their ground state (56 atoms, 16 k-points, further k-points of its own for the field's response): 8.1 min on 16 vCPUs (AMD EPYC).", "pydefect, finite-size charge corrections, 63 runs: 2 to 13 s each on 4 vCPUs, summing to 3.4 min.", "Its runs, timed or not, include those on the perfect crystal, and the semilocal search for the defect's structures."]}}